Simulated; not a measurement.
{"formula": "Hf6Fe5Ir", "space_group": "Cmmm", "property": "Mössbauer parameters", "of": {"nucleus": "193Ir"}, "method": {"name": "r²SCAN", "program": "dft", "known_error": "These runs use the DFT code's usual PAW data, as the ground state did."}, "notes": ["The hyperfine field rests on the calculated magnetic order, leaves out its orbital and dipolar parts, which can be as large, and isn't given as a value. It has hardly been tested at this nucleus, and may be several times off.", "Spin–orbit coupling is left out, which can move the gradients at and beside Hf and Ir. In our tests it moved some heavy elements' by next to nothing, and Bi's in Bi₂Se₃ by over half.", "The gradients are those of the magnetic state, whose order, uneven filling of the orbitals or slight distortion can give a site a gradient or an asymmetry that the structure's symmetry forbids.", "The remaining notes are on the crystal's structure and ground state.", "r²SCAN puts the magnetic metals Cr, Fe and Co too low in energy beside many of their compounds, so one that has been made can seem unstable, most of all where that element is among its competing phases.", "r²SCAN can give a metal moments that are too large, or that the real one lacks, and can choose the wrong order."], "caution": "The crystal's structure or ground state is in some doubt; see the notes after the results.", "values": {"sites": {"Ir": {"isomer_shift_mm_per_s": 2.05, "quadrupole_splitting_mm_per_s": -1.13, "Vzz_1e21_V_per_m2": -7.24, "asymmetry": 0.25, "Vzz_axis": "at 59° to its shortest bond (to Hf)", "contact_hyperfine_field_T": null}}}, "structure": {"cell": {"a": 4.465, "b": 13.388, "c": 6.37}, "sites": [["Hf", "4k", 0, 0, 0.2439], ["Hf", "8n", 0, 0.3308, 0.2472], ["Fe", "2b", 0.5, 0, 0], ["Fe", "4i", 0, 0.166, 0], ["Fe", "4j", 0, 0.1664, 0.5], ["Ir", "2c", 0.5, 0, 0.5]], "relaxed_in": "r²SCAN", "starting_structure": "a calculated one from the Alexandria database"}, "ground_state": {"method": "r²SCAN", "program": "dft", "energy_above_hull_meV_per_atom": 54, "magnetic_order": "antiferromagnetic", "kind_of_order_is_decided_in_this_method": false}, "notes_on_the_results": {"notes": ["The parameters are for atoms at rest. Velocities are for the γ ray of 73 keV. The splitting has the sign of eQVzz, for the ground level's tabulated quadrupole moment Q of +751 mb (Stone, IAEA, INDC(NDS)-0833, 2021).", "At Ir the calculation gives a contact hyperfine field of size 41.6 T.", "By Löwdin's projections in the DFT code, Ir's d orbitals hold 7.95 electrons, and dxy + dx²−y² − (dxz + dyz)/2 − dz² is 0.00, with z along the axis of Vzz. These counts move charge from anions to cations, so they compare only between sites with like neighbours, and to about 0.03 electron. A positive imbalance makes Vzz more positive, but uneven p orbitals, which aren't counted, often outweigh it.", "The isomer shift is against Ir metal, from the density at the nucleus by a straight line that is fitted to the measured shifts of 7 sites. So few sites make the known error itself unsure, and five of them are complex ions, which we calculated in salts of our own choice.", "The remaining notes are on the crystal's structure and ground state.", "In its magnetic order, a distortion strains the crystal by up to 0.8%, which is averaged out in the structure that is given."]}, "run_times": {"this_property": ["r²SCAN single point with electric field gradients (24 atoms, 490 k-points, spin-polarised): 9.1 min on 16 vCPUs (Intel Xeon).", "r²SCAN single point with electric field gradients on a coarser k-mesh as a check (24 atoms, 252 k-points, spin-polarised): 8.7 min on 16 vCPUs (Intel Xeon).", "r²SCAN single point (24 atoms, 240 k-points, spin-polarised): 6.4 min on 16 vCPUs (Intel Xeon).", "Together these used 6.5 vCPU-hours."]}}